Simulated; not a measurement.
{"formula": "Ta3V3Sb2", "space_group": "R32", "property": "Mössbauer parameters", "of": {"nucleus": "121Sb"}, "method": {"name": "r²SCAN", "program": "dft", "known_error": "In our tests its isomer shifts missed 16 measured ones by 0.5 mm/s on average, and its quadrupole couplings missed 83 measured ones of various elements, three of them Sb's, by 10% in the median."}, "notes": ["The parameters are for atoms at rest. Velocities are for the γ ray of 37.13 keV. The coupling is eQVzz, for the ground level's tabulated quadrupole moment Q of −543 mb (Stone, IAEA, INDC(NDS)-0833, 2021).", "The isomer shift is against InSb, from the density at the nucleus by a straight line that is fitted to the measured shifts of 16 sites. In our tests that line put InSb itself at +0.47 mm/s, and not at zero. How well it ranks similar crystals hasn't been tested.", "Spin–orbit coupling is left out, which can move the gradients at and beside Ta and Sb. In our tests it moved some heavy elements' by next to nothing, and Bi's in Bi₂Se₃ by over half."], "structure": {"cell": {"a": 7.242, "c": 8.785}, "sites": [["Ta", "9d", 0.2449, 0, 0], ["V", "9e", 0.7406, 0, 0.5], ["Sb", "6c", 0, 0, 0.2623]], "relaxed_in": "r²SCAN", "starting_structure": "a calculated one from the Open Quantum Materials Database"}, "values": {"sites": {"Sb": {"isomer_shift_mm_per_s": 3.65, "quadrupole_coupling_mm_per_s": -0.28, "Vzz_1e21_V_per_m2": 0.64, "asymmetry": 0, "Vzz_axis": "along c"}}}, "ground_state": {"method": "r²SCAN", "program": "dft", "energy_above_hull_meV_per_atom": 25, "magnetic_order": "none"}, "notes_on_the_results": {"notes": ["By Löwdin's projections, Sb's valence shell holds 1.40 s and 3.65 p electrons, of which the p orbital along the axis of Vzz holds 1.21 electrons, and the two across it 1.22 each on average. These counts move charge from anions to cations, so they compare only between sites with like neighbours, and to about 0.03 electron. In our tests an imbalance of under 0.2 electron followed the gradient poorly. In a few test crystals an s electron was worth about −19 mm/s of shift, and a p electron +1."]}, "run_times": {"this_property": ["r²SCAN single point with electric field gradients (8 atoms, 3,456 k-points): 33 s on 16 vCPUs (AMD EPYC).", "r²SCAN single point with electric field gradients (8 atoms, 1,458 k-points): 56 s on 4 vCPUs (AMD EPYC).", "r²SCAN single point (8 atoms, 686 k-points): 37 s on 4 vCPUs (AMD EPYC).", "Together these used 15 vCPU-minutes."]}}